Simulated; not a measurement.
{"formula": "CaSb2S4", "space_group": "C2", "property": "Pockels effect", "method": {"name": "r²SCAN perturbation theory for χ⁽²⁾, the Raman tensors and the Born charges, and r²SCAN+rVV10 finite displacements for the vibrations at Γ, in a clamped cell at 0 K and at low optical frequency", "program": "The DFT code, with our own scripts for combining those by Veithen, Gonze and Ghosez's formula", "known_error": "In our tests on ten bulk crystals with gaps over 1.5 eV in r²SCAN, a main entry was typically 16% from the measured one and 0.6 to 1.3 times it, but three or four times off against films of AlN and GaN, and other entries were rougher."}, "notes": ["r is in Voigt's notation, with x along a, y along b and z normal to both. Symmetry gives the entries that aren't listed, and all change sign in the inverted crystal.", "Each largest value is over all polarisations of the light and directions of the field. The field's sense, which isn't given, is the one that makes r positive, and its parts' signs follow that.", "A field E changes the refractive index n by −n³rE/2.", "The electrons' and the ions' parts are given for the six largest entries only.", "The values leave out spin–orbit coupling.", "The remaining notes are on the crystal's structure and ground state.", "The gap in r²SCAN+rVV10 is typically 20 to 30% too narrow, by our tests."], "values": {"largest_r_pm_per_V": 4.44, "largest_n3r_pm_per_V": 77.3, "largest_n3r_over_the_permittivity_along_the_field_pm_per_V": 3.4, "of_the_largest_r": {"light_polarised": "at θ = 80° from z and φ = 131° from x", "field": "at θ = 38° from z and φ = 133° from x", "electrons_part_pm_per_V": 0.78, "ions_part_pm_per_V": 3.66, "clamped_permittivity_along_the_field": 38.9, "vibrations_that_give_most": [{"frequency_cm-1": 89, "part_pm_per_V": 1.89, "kinetic_energy": "65% on S, 25% on Sb and 10% on Ca"}, {"frequency_cm-1": 63, "part_pm_per_V": 1.14, "kinetic_energy": "59% on Sb and 40% on S"}]}, "of_the_largest_n3r": {"light_polarised": "at θ = 79° from z and φ = 140° from x", "field": "at θ = 35° from z and φ = 135° from x", "refractive_index": 2.624, "r_pm_per_V": 4.28, "electrons_part_pm_per_V": 0.72, "ions_part_pm_per_V": 3.56, "vibrations_that_give_most": [{"frequency_cm-1": 89, "part_pm_per_V": 1.91, "kinetic_energy": "65% on S, 25% on Sb and 10% on Ca"}, {"frequency_cm-1": 63, "part_pm_per_V": 1.11, "kinetic_energy": "59% on Sb and 40% on S"}]}, "of_the_largest_n3r_over_the_permittivity": {"light_polarised": "at θ = 84° from z and φ = 133° from x", "field": "at θ = 76° from z and φ = 95° from x", "refractive_index": 2.57, "r_pm_per_V": 2.94, "electrons_part_pm_per_V": 0.83, "ions_part_pm_per_V": 2.1, "clamped_permittivity_along_the_field": 14.7, "vibrations_that_give_most": [{"frequency_cm-1": 70, "part_pm_per_V": -1.29, "kinetic_energy": "78% on Sb and 14% on S"}]}, "r_pm_per_V": {"r63": 3.76, "r41": 3.19, "r22": -2.7, "r32": 1.11, "r12": -1.11, "r61": -1.05, "r43": 0.36, "r52": 0.34}, "electrons_parts_pm_per_V": {"r63": 0.39, "r41": 0.4, "r22": -0.97, "r32": 0.44, "r12": -0.4, "r61": -0.56}, "ions_parts_pm_per_V": {"r63": 3.36, "r41": 2.79, "r22": -1.73, "r32": 0.67, "r12": -0.7, "r61": -0.49}, "refractive_indices_for_light_polarised": {"along b": 2.397, "at θ = 38° from z and φ = 180° from x": 2.812, "at θ = 52° from z and φ = 0° from x": 2.823}}, "structure": {"cell": {"a": 12.26, "b": 9.383, "c": 8.591, "beta": 134.21}, "sites": [["Ca", "2a", 0, 0, 0], ["Ca", "2b", 0, 0.1527, 0.5], ["Sb", "4c", 0.0034, 0.4958, 0.7312], ["Sb", "4c", 0.2135, 0.8089, 0.6983], ["S", "4c", 0.0356, 0.8762, 0.7305], ["S", "4c", 0.0602, 0.2479, 0.8652], ["S", "4c", 0.1932, 0.4167, 0.6494], ["S", "4c", 0.193, 0.5497, 0.2411]], "relaxed_in": "r²SCAN+rVV10", "starting_structure": "a calculated one from the Alexandria database"}, "ground_state": {"method": "r²SCAN+rVV10", "program": "dft", "energy_above_hull_meV_per_atom": 69, "magnetic_order": "none"}, "notes_on_the_results": {"notes": ["The electrons' response keeps r²SCAN's own gap, which is about 1.9 eV on its k-mesh, though a mesh can miss the band edges. The cell is clamped, as above its acoustic resonances, so the part that a piezoelectric strain adds is left out.", "The remaining notes are on the crystal's structure and ground state.", "The crystal's relaxation began in space group P1 with 14 atoms in the primitive cell, and ended within 0.03 Å of the higher symmetry of space group C2."]}, "run_times": {"this_property": ["r²SCAN DFPT Raman tensors and χ⁽²⁾ with their ground state (14 atoms, 3×3×3 k-mesh, 100-point k-mesh for the density and further k-points of its own for the field's response): 10 min on 16 vCPUs (Intel Xeon).", "r²SCAN+rVV10 finite-difference Γ-point phonons with their ground state (14 atoms, 4×4×4 k-mesh): 9.2 min on 16 vCPUs (Intel Xeon).", "r²SCAN DFPT permittivity and Born charges with their ground state (14 atoms, 4×4×4 k-mesh, further k-points of its own for the field's response): 59 s on 16 vCPUs (AMD EPYC).", "Together these used 5.4 vCPU-hours."]}}